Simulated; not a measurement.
{"film": "amorphous Ga₂O₃", "defect": "one H in an oxygen vacancy", "method": "Plane-wave PAW DFT in VASP 6.6.1, with the potentials In_d, Ga_d_GW, Zn, O and H, at 450 eV, in a periodic amorphous cell of about 72 metal atoms, made self-consistent at the one k-point (¼, ¼, ¼). Each run begins with a rough one in PBEsol, which in a charged cell gives a BRMIX warning, as it starts from neutral atoms. Every run is a single point at a structure that r²SCAN relaxed in our DFT code, in a cell that a learned potential had quenched. A defect's structure is a minimum from a search about one site. It needn't be the lowest there, nor its charge the stable one. The cell has one defect for about 100 O, and a uniform background cancels any charge. Its O are matched to the perfect film's by the least movement, which also names any vacant site, and a distance from the defect is from the nearest of that site and its H. r²SCAN and LAK are meta-GGAs, and HSE06 is a screened hybrid. A quadrupole coupling, as NMR sees it, is C_Q = eQV_zz/h, where V_zz is the largest principal value in size of the electric field gradient at the nucleus, with the atoms at rest and no spin. η is that tensor's asymmetry, from 0 to 1, and near 1 the sign of C_Q means little. Q is 2.85783 for ²H, −25.58 for ¹⁷O, 772 for ¹¹⁵In, 107 for ⁷¹Ga and 122 for ⁶⁷Zn, in mb (Pyykkö, Mol. Phys. 116, 1328, 2018), the last good to 8%. The cores are frozen, so their polarisation is left out. The atoms described are any H, any hydroxyl's O, the nearest metal to any H on metal and, where electrons are trapped, the nearby metal or pair of metals whose spheres gain most s electrons in r²SCAN. Beside an H, those must also match the metals that hold the electrons in our DFT code. If that leaves no O or no metal, the most changed one is added, which is that within 4 Å whose 1s level the defect moves most, up or down. In, Ga and Zn count as bonded to O within 2.65, 2.35 and 2.5 Å, and to H within 2.45, 2.2 and 2.25, and H to O within 1.3.", "film's_making": "The film is modelled by 8 cubic, periodic and stoichiometric cells of 180 atoms, with no surface and no hydrogen of their own. A learned potential cooled each from a melt, at 10 K/ps from 1,900 to 700 K, at no pressure. r²SCAN relaxed the cells to zero pressure, though a cube keeps a shear stress of about 1 GPa, and aged them: it put a vacancy (neutral, and +2) or a proton at each O, or a hydride beside each metal atom, relaxed, undid that and relaxed again, and kept any form that was over 0.04 eV lower with no O–O or metal–metal bond. A wider search can still find lower ones. A sputtered or ALD film isn't made so, and its structure may differ.", "known_errors": "Against PySCF's r²SCAN with all electrons in 11 small molecules, the gradients at In, Ga and Zn were on average 10 to 12% too small with the usual potentials, and 2 to 4% with semicore ones, which free the next s and p shells. With either they were about 4% too small at O, and 3% too large at H. In four cells of amorphous InGaZnO₄, semicore potentials raised In's by 10%, Ga's by 9% and Zn's by 4%. No value here is corrected for that. In five defects' cells with the usual potentials, a cutoff of 600 eV or four k-points moved an element's in r²SCAN by under 1% on average. No larger cell was tried, and no second code has repeated a film.", "lab_check": "Against seven measured couplings of Zn, Ga and O in crystalline oxides and hydroxides, r²SCAN's median miss was 20%, which misses our bar of 15%, LAK's 20% and HSE06's 18%. r²SCAN's were 20 to 26% too small at three Ga, 43% at the one Zn, and up to 17% too large at three O. With semicore potentials, which we tried afterwards, its median miss was 18%. We found none at In or H, or in a film.", "series": "Quadrupole couplings: single H atoms in oxygen vacancies in amorphous Ga₂O₃", "cell": {"name": "cell 4, site 93", "atoms_with_no_defect": "Ga72 O108", "side_Å": 12.82, "film's_density_g/cm³": 5.26}, "charge": "+1", "hydrogen_is": "H on metal", "metals_about_the_vacant_site_in_the_perfect_film": "Ga4", "atoms_within_4_Å_of_the_defect_or_described_below,_by_their_numbers_in_this_cell,_xyz_in_Å": "the vacant site: -0.52 -0.05 -0.13; H 179: 0.00 0.00 0.00; Ga 41: 0.36 1.41 0.56; Ga 31: 0.31 -1.71 0.81; O 113: 0.89 -1.73 -0.97; Ga 38: -0.37 -0.98 -2.14; Ga 45: -2.52 1.00 -0.57; O 131: -1.98 -0.05 -2.02; O 94: -1.44 2.03 0.58; O 88: -1.29 -1.22 1.85; O 110: 0.78 1.03 2.32; O 176: 0.56 0.75 -2.50; O 79: 1.46 2.63 -0.06; O 125: 1.82 -1.67 1.85; O 139: -3.60 -0.11 0.36; O 134: -1.51 -2.69 -1.88; Ga 10: -3.01 -0.46 2.08; O 135: -0.44 -3.40 0.87; Ga 49: 1.62 -0.38 3.17; Ga 7: 2.37 0.38 -2.73; Ga 16: -0.62 -3.90 -0.87; O 157: -3.30 2.44 -1.43; O 90: 3.91 -0.51 0.21; O 99: 0.52 -1.81 -3.53", "nuclei": [{"nucleus": "²H of atom 179", "is": "an H on metal", "neighbours_(and_how_many_O_each_metal_has)": "Ga at 1.56 Å (3 O), Ga at 1.92 Å (4 O); nearest O at 2.17 and 2.56 Å", "C_Q_MHz": {"r²SCAN": 0.085, "LAK": 0.088, "HSE06": 0.086}, "η": {"r²SCAN": 0.32, "LAK": 0.32, "HSE06": 0.33}}, {"nucleus": "¹⁷O of atom 131", "is": "the most changed O within 4 Å", "neighbours_(and_how_many_O_each_metal_has)": "Ga at 1.86 Å (5 O), Ga at 1.87 Å (4 O), Ga at 1.90 Å (4 O)", "from_the_defect_Å": 2.38, "in_the_perfect_film": "Ga at 1.84 Å (4 O), Ga at 1.89 Å (6 O), Ga at 1.90 Å (5 O)", "moved_from_there_Å": 0.22, "in_the_perfect_film_in_r²SCAN": {"C_Q_MHz": 6.15, "η": 0.18}, "C_Q_MHz": {"r²SCAN": 7.37, "LAK": 7.01, "HSE06": 7.54}, "η": {"r²SCAN": 0.13, "LAK": 0.15, "HSE06": 0.12}}, {"nucleus": "⁷¹Ga of atom 41", "is": "the nearest metal to an H on metal", "neighbours": "O at 1.76, 1.85 and 1.90 Å; H at 1.56 Å; nearest metal Ga at 3.09 Å", "from_the_defect_Å": 1.56, "in_the_perfect_film": "O at 1.77, 1.85, 1.86 and 1.87 Å; nearest metal Ga at 2.90 Å", "moved_from_there_Å": 0.1, "in_the_perfect_film_in_r²SCAN": {"C_Q_MHz": -25.5, "η": 0.49}, "C_Q_MHz": {"r²SCAN": -27.2, "LAK": -27.1, "HSE06": -28.4}, "η": {"r²SCAN": 0.35, "LAK": 0.36, "HSE06": 0.34}}], "other_atoms_within_4_Å": {"columns": "the atom (and its neighbours), its distance from the defect in Å, C_Q in MHz in the perfect film in r²SCAN, the same here in r²SCAN, LAK and HSE06, and η here in r²SCAN", "rows": ["Ga 31 (4 O and 1 H, was 5 O) 1.92 7.0 14.7 14.7 15.3 0.54", "O 113 (Ga3) 2.17 3.61 5.11 4.86 5.23 0.42", "Ga 38 (5 O, was 6 O) 2.22 -17.0 -17.6 -17.8 -18.3 0.31", "Ga 45 (4 O, was 5 O) 2.31 9.7 20.0 19.9 20.2 0.82", "O 94 (Ga3) 2.39 4.65 5.33 4.95 5.57 0.68", "O 88 (Ga3) 2.43 -4.39 -4.86 -4.61 -4.99 0.92", "O 110 (Ga3) 2.66 5.86 5.57 5.12 5.81 0.46", "O 176 (Ga3) 2.67 4.38 4.36 4.14 4.45 0.54", "O 79 (Ga2) 3.01 -5.44 -5.60 -5.24 -5.83 0.70", "O 125 (Ga3) 3.08 5.68 5.72 5.40 5.90 0.55", "O 139 (Ga3) 3.12 5.18 5.08 4.72 5.30 0.12", "O 134 (Ga3) 3.32 5.41 5.50 5.09 5.69 0.34", "Ga 10 (4 O) 3.36 20.4 23.8 23.6 24.6 0.46", "O 135 (Ga3) 3.50 3.89 3.66 3.32 3.83 0.50", "Ga 49 (4 O) 3.58 -20.0 -19.5 -19.5 -20.3 0.53", "Ga 7 (4 O) 3.64 -18.8 -17.3 -17.4 -18.0 0.26", "Ga 16 (4 O) 3.92 13.9 11.2 11.2 11.5 0.24", "O 157 (Ga3) 3.95 6.39 6.00 5.69 6.16 0.39", "O 90 (Ga3) 3.95 6.21 6.06 5.68 6.25 0.21", "O 99 (Ga3) 3.97 4.98 5.39 5.04 5.57 0.48"]}, "run_times": ["r²SCAN ground state, with core levels and field gradients, in VASP, 2 runs (180 atoms): 483 to 699 s each on 16 vCPUs (AMD EPYC, Intel Xeon).", "LAK ground state, with core levels and field gradients, in VASP (180 atoms): 441 s on 16 vCPUs (AMD EPYC).", "HSE06 ground state, with core levels and field gradients, in VASP (180 atoms): 2,795 s on 16 vCPUs (Intel Xeon)."]}